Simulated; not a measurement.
{"formula": "Mn2As2O7", "space_group": "C2/m", "property": "magnetic ground state among collinear orders", "method": {"name": "r²SCAN+U (U = 1.7 eV on Mn)", "program": "dft", "known_error": "On oxides and halides with a U in our tests, it told rightly whether a magnet has a net moment or is an antiferromagnet in 158 of 184, missed measured ordered moments by 0.3 μB on average, and gave an order to 10 of 11 that really have none. Its competing phases and elements may have used one too. Put on one zero, their energies agreed within 0.13 meV per atom in nine of ten, but about one magnetic run in fifty ended in another state."}, "notes": ["The moments are spins alone, and a site's is that within a sphere whose radius is about 0.4 of its atom's shortest bond.", "In our tests on oxides of divalent Mn or Ni, the gap in r²SCAN with a U was mostly too narrow, by up to 1.8 eV."], "caution": "Some of these results are doubtful; see the notes after them.", "structure": {"cell": {"a": 6.78, "b": 8.774, "c": 4.822, "beta": 102.72}, "sites": [["Mn", "4g", 0, 0.3069, 0], ["As", "4i", 0.2308, 0, 0.4055], ["O", "2c", 0, 0, 0.5], ["O", "4i", 0.3949, 0, 0.7213], ["O", "8j", 0.2346, 0.1592, 0.2149]], "relaxed_in": "r²SCAN+U (U = 1.7 eV on Mn)", "starting_structure": "a measured one from the Crystallography Open Database"}, "values": {"magnetic_order": "antiferromagnetic", "kind_of_order_is_decided_in_this_method": true, "net_moment_μB_per_formula_unit": 0.0, "site_moments_μB": {"Mn": [4.24, -4.24]}, "list_of_orders": [{"order": "the ground state's order (spins opposed in all of the Mn–Mn pairs at 3.39 Å, all at 3.53 Å and all at 4.82 Å)", "energy_meV_per_magnetic_atom": -5.2}, {"order": "spins opposed in all of the Mn–Mn pairs at 3.39 Å, none at 3.53 Å and none at 4.82 Å", "energy_meV_per_magnetic_atom": -5.0}, {"order": "spins opposed in none of the Mn–Mn pairs at 3.39 Å, half at 3.53 Å and all at 4.82 Å", "energy_meV_per_magnetic_atom": -4.3}, {"order": "spins opposed in all of the Mn–Mn pairs at 3.39 Å, all at 3.53 Å and none at 4.82 Å", "energy_meV_per_magnetic_atom": -4.0}, {"order": "parallel spins", "energy_meV_per_magnetic_atom": 0}]}, "measured": ["The measured magnetic order is antiferromagnetic, by neutron diffraction, on a powder, at low temperature (Buckley et al., Journal of Solid State Chemistry, 1995).", "A real order can be non-collinear, or repeat over a longer distance than any of the few arrangements that are calculated."], "ground_state": {"method": "r²SCAN+U", "program": "dft", "energy_above_hull_meV_per_atom": 0}, "notes_on_the_results": {"notes": ["By their coarse meshes of k-points, the list's energies can be several meV off.", "Spins are opposed in all of the Mn–Mn pairs at 3.39 Å and in all at 3.53 Å.", "This is the lowest state found from 12 collinear starts. The list's distances and energies, per Mn, are from rougher runs with fewer k-points, on the structure relaxed from parallel spins. With the full k-points, and relaxed only where that promised a gain, this state lies 5.2 meV per Mn below parallel spins. Relaxing this order promised next to no gain, so its structure is the one to which the parallel start relaxed. In rougher runs, whose k-points may differ, another magnetic order has nearly the lowest one's energy, and a gap in r²SCAN+U that is about 0.3 eV narrower. The list leaves out further states, from −3.8 up."]}}